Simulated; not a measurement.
{"formula": "BaAgP3O9", "space_group": "P2_12_12_1", "property": "elastic stiffness", "method": {"name": "r²SCAN, from the stresses under strains of about 1% with the atoms relaxed, at 0 K", "program": "dft", "known_error": "In our tests of r²SCAN on semiconductors and insulators without moments, the bulk modulus was typically 6% from the measured one (167 crystals), and the shear modulus 4%, mostly too high (57)."}, "notes": ["The constants are the independent ones, in Voigt's notation, with x along a and y in the plane of a and b.", "The first three moduli are a polycrystal's, as Hill's means of Reuss's and Voigt's bounds, and they give the sound speeds and the Debye temperature. The hydrostatic bulk modulus is a single crystal's, in the limit of zero pressure. The minimum conductivity is Cahill's estimate of what vibrations alone would carry in the same solid fully disordered, at high temperature, and isn't the crystal's.", "An elastically stable crystal can still have unstable vibrations.", "The remaining notes are on the crystal's structure and ground state.", "r²SCAN puts Cu's and Ag's filled d levels too high, so such a compound's gap is typically 0.8 to 1.5 eV too narrow, and can close."], "structure": {"cell": {"a": 5.91, "b": 11.113, "c": 12.358}, "sites": [["Ag", "4a", 0.1029, 0.0166, 0.3665], ["Ba", "4a", 0.0958, 0.3904, 0.4187], ["P", "4a", 0.0896, 0.2956, 0.6854], ["P", "4a", 0.1055, 0.6537, 0.6432], ["P", "4a", 0.1113, 0.9138, 0.6317], ["O", "4a", -0.0075, 0.0627, 0.9308], ["O", "4a", 0.0139, 1.001, 0.5526], ["O", "4a", 0.0837, 0.1797, 0.763], ["O", "4a", 0.0766, 0.4021, 0.7732], ["O", "4a", 0.1062, 0.7815, 0.5806], ["O", "4a", 0.1154, 0.7979, 0.886], ["O", "4a", 0.1633, 0.0587, 0.1796], ["O", "4a", 0.1733, 0.3673, 0.1978], ["O", "4a", 0.1886, 0.6994, 0.1287]], "relaxed_in": "r²SCAN", "starting_structure": "a measured one from the Crystallography Open Database"}, "values": {"bulk_modulus_GPa": 40.5, "shear_modulus_GPa": 17.9, "young_modulus_GPa": 46.9, "poisson_ratio": 0.31, "elastically_stable": true, "elastic_constants_GPa": {"C11": 46.7, "C12": 33.7, "C13": 30.7, "C22": 66.4, "C23": 26.3, "C33": 75.7, "C44": 23.4, "C55": 15.7, "C66": 23.4}, "density_g_per_cm3": 3.95, "hydrostatic_bulk_modulus_GPa": 39.9, "bulk_modulus_bounds_GPa": [39.9, 41.1], "shear_modulus_bounds_GPa": [16.8, 19.0], "universal_anisotropy_index": 0.69, "bulk_over_shear_modulus": 2.26, "young_moduli_along_x_y_z_GPa": [25.0, 41.8, 55.1], "linear_compressibilities_along_x_y_z_per_TPa": [13.3, 6.05, 5.72], "longitudinal_sound_speed_km_per_s": 4.04, "transverse_sound_speed_km_per_s": 2.13, "mean_sound_speed_km_per_s": 2.38, "debye_temperature_K": 291, "minimum_lattice_thermal_conductivity_W_per_m_K": 0.78}, "ground_state": {"method": "r²SCAN", "program": "dft", "energy_above_hull_meV_per_atom": 0, "magnetic_order": "none"}, "run_times": {"this_property": ["r²SCAN relaxation in a fixed cell for the elastic constants, 7 runs (56 atoms, 24 k-points): from 43 s (4 steps) to 95 s (7 steps) on 16 vCPUs (AMD EPYC), summing to 8.5 min."]}}